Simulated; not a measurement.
{"formula": "MgIn2Se4", "space_group": "P-1", "property": "Bader charges", "method": {"name": "r²SCAN+rVV10, with Bader's analysis of the density", "program": "our DFT code", "known_error": "In our tests on over 100 crystals, our DFT code's and VASP's mean charges of an element differed by 0.01 e in the median, and by about 0.3 e at most, in perchlorates, where our DFT code's match a calculation with all the electrons."}, "notes": ["Sites are numbered by element in the order of the structure's list, and are given only where an element's atoms differ by 0.05 e or more.", "A Bader charge is not an oxidation state: in a salt it's usually smaller, and in an alloy it also counts how the atoms share the space.", "Our own script averages the atoms' charges, and gives any maximum of the density on a bond between two like atoms of a non-metal or metalloid to those atoms.", "The remaining notes are on the crystal's structure and ground state.", "The gap in r²SCAN+rVV10 is typically 20 to 30% too narrow, by our tests."], "values": {"mean_charges_e": {"Mg": 1.66, "In": 1.17, "Se": -1.0}, "charges_of_unlike_sites_e": {"In1": 1.14, "In2": 1.28, "In3": 1.14, "In4": 1.14, "Se1": -1.1, "Se2": -1.2, "Se3": -0.96, "Se4": -0.77, "Se5": -0.96, "Se6": -0.96, "Se7": -1.09, "Se8": -0.97}, "mean_basin_volumes_Å3": {"Mg": 6.5, "In": 19.8, "Se": 36.2}}, "structure": {"cell": {"a": 7.057, "b": 8.151, "c": 13.489, "alpha": 81.2, "beta": 84.95, "gamma": 89.98}, "sites": [["Mg", "2i", 0.1322, 0.1986, 0.2014], ["Mg", "2i", 0.2491, 0.374, 0.499], ["In", "2i", 0.1393, 0.6992, 0.2029], ["In", "2i", 0.2393, 0.8762, 0.5002], ["In", "2i", 0.3706, 0.0465, 0.7993], ["In", "2i", 0.3702, 0.5559, 0.7954], ["Se", "2i", 0.0991, 0.6473, 0.395], ["Se", "2i", 0.1057, 0.1551, 0.3922], ["Se", "2i", 0.1842, 0.779, 0.8811], ["Se", "2i", 0.1861, 0.2811, 0.8799], ["Se", "2i", 0.3109, 0.9724, 0.1181], ["Se", "2i", 0.3127, 0.4677, 0.1198], ["Se", "2i", 0.3987, 0.598, 0.603], ["Se", "2i", 0.401, 0.1011, 0.6057]], "relaxed_in": "r²SCAN+rVV10", "starting_structure": "a calculated one from the Alexandria database"}, "ground_state": {"method": "r²SCAN+rVV10", "program": "our DFT code", "energy_above_hull_meV_per_atom": 0, "magnetic_order": "none"}, "run_times": {"this_property": ["Our DFT code, r²SCAN+rVV10 single point with Bader charges (28 atoms, 60 k-points): 73 s on 16 vCPUs (Intel Xeon)."]}}